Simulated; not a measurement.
{"formula": "LaY2ScS6", "space_group": "R3", "property": "relaxed structure and formation energy", "method": {"name": "r²SCAN+rVV10", "program": "dft"}, "notes": ["A learned potential took the relaxation's first steps, and DFT finished it. No distortion of lower symmetry was looked for, except any that an order of spins or orbitals brings, so the crystal may be unstable against one.", "The hull is built from a list of measured and predicted phases of these elements, in the same method. Most of those were relaxed by a learned potential and then loosely by DFT, which in a few left the potential's cell as it was.", "In our tests the cohesive energies of 22 transition metals missed by 0.4 eV per atom on average, and a compound carries its elements' errors in proportion.", "A label such as Y1 counts that element's sites, in the structure's order.", "Our list of phases has no other structure of this formula, so none was compared.", "The gap in r²SCAN+rVV10 is typically 20 to 30% too narrow, by our tests."], "values": {"formation_energy_eV_per_atom": -2.329, "energy_above_hull_meV_per_atom": 95, "cohesive_energy_eV_per_atom": 5.89, "band_gap_eV": 2.63, "gap_is_direct": false, "least_direct_gap_eV": 2.77, "density_g_per_cm3": 3.68, "volume_Å3_per_atom": 25.03, "magnetic_order": "none", "dimensions_of_bonding": 3, "is_polar": true, "nearest_neighbours_Å": {"Sc–S": 2.6, "Y–S": 2.68, "La–S": 2.81}, "neighbours": {"La": "6 S (3 at 2.81 and 3 at 2.97 Å) [LaS₆ octahedron, angles 78 to 107°]", "Y1": "6 S (3 at 2.68 and 3 at 2.77 Å) [YS₆ octahedron, angles 81 to 99°]", "Y2": "6 S (3 at 2.71 and 3 at 2.77 Å) [YS₆ octahedron, angles 76 to 103°]", "Sc": "6 S (3 at 2.60 and 3 at 2.63 Å) [ScS₆ octahedron, angles 81 to 98°]", "S1": "1 Sc at 2.60 Å, 2 Y at 2.71 and 2.77 Å and 1 La at 2.97 Å", "S2": "1 Sc at 2.63 Å, 2 Y at 2.68 and 2.77 Å and 1 La at 2.81 Å"}, "shortest_distances_of_other_pairs_Å": {"Y–Sc": 3.68, "La–Y": 3.78}, "lowest_mixture_of_other_formulas": [{"formula": "LaY3S6", "space_group": "P2_1/m", "share_of_atoms": 0.5, "formation_energy_eV_per_atom": -2.474, "structure_is_from": "the Materials Project"}, {"formula": "LaScS3", "space_group": "Pnma", "share_of_atoms": 0.25, "formation_energy_eV_per_atom": -2.415, "structure_is_from": "the Materials Project"}, {"formula": "YScS3", "space_group": "Cmcm", "share_of_atoms": 0.25, "formation_energy_eV_per_atom": -2.333, "structure_is_from": "our own calculations"}], "energy_above_that_mixture_meV_per_atom": 95}, "structure": {"cell": {"a": 6.886, "c": 18.287}, "sites": [["La", "3a", 0, 0, 0], ["Y", "3a", 0, 0, 0.2064], ["Y", "3a", 0, 0, 0.7155], ["Sc", "3a", 0, 0, 0.5141], ["S", "9b", 0.0107, 0.362, 0.7784], ["S", "9b", 0.0606, 0.6923, 0.2758]], "relaxed_in": "r²SCAN+rVV10", "before_relaxation": {"source": "a calculated one from the Alexandria database", "space_group": "R3", "cell": {"a": 6.924, "c": 18.405}, "sites": [["La", "3a", 0, 0, 0], ["Y", "3a", 0, 0, 0.2053], ["Y", "3a", 0, 0, 0.7133], ["Sc", "3a", 0, 0, 0.5126], ["S", "9b", 0.0116, 0.3629, 0.7767], ["S", "9b", 0.0588, 0.6889, 0.2738]]}}, "notes_on_the_results": {"notes": ["Through its 6 S, La shares a face with 1 Y, edges with 3 Y, and corners with 3 Y and 6 Sc. Through its 6 S, Y1 shares a face with 1 La, edges with 3 Sc, and corners with 3 La and 6 Y (Y–S–Y 127 to 140°). Through its 6 S, Y2 shares a face with 1 Sc, edges with 3 La, and corners with 6 Y (Y–S–Y 127 to 140°) and 3 Sc. Through its 6 S, Sc shares a face with 1 Y, edges with 3 Y, and corners with 6 La and 3 Y.", "The formation energy is relative to double hcp La, hcp Y (ferromagnetic in r²SCAN+rVV10, unlike the real metal; the moments lower that metal by about 40 meV per Y atom), hcp Sc (ferromagnetic in r²SCAN+rVV10, unlike the real metal; the moments lower that metal by about 40 meV per Sc atom) and orthorhombic S₈.", "No moments survive from a start with parallel spins.", "The band gap is indirect, from Γ to a point near k = (0.59, −0.24, 0.2). The least direct gap lies at a point near k = (0.5, −0.11, 0.28). Here k is in the reciprocal axes of the conventional cell."], "on_the_method": {"known_error": "On compounds with a large volume per atom in our tests, it missed measured formation enthalpies by 0.06 eV per atom and volumes by 1.7% on average. Its competing phases and elements may have used any of our builds. Put on one zero, their energies agreed within 0.13 meV per atom in nine of ten, but about one magnetic run in fifty ended in another state."}}, "run_times": {"relaxation_and_ground_state": ["The learned potential PET-MAD, first guess at the structure, which DFT may not use (10 atoms): 15 s on 4 vCPUs (AMD EPYC).", "r²SCAN+rVV10 single point, 2 runs (10 atoms): 14 s (50 k-points, spin-polarised) and 19 s (196 k-points) on 4 vCPUs (AMD EPYC).", "r²SCAN+rVV10 relaxation (10 atoms, 50 k-points, 6 steps): 9 s on 16 vCPUs (AMD EPYC).", "r²SCAN+rVV10 single point with band energies, 3 runs (10 atoms, 50 k-points): from 11 s (bands at 15 k-points) to 16 s (bands at 41 k-points) on 4 vCPUs (AMD EPYC), summing to 40 s.", "Together these used 8.3 vCPU-minutes."]}}